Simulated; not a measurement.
{"formula": "Np2NCl3", "space_group": "C2/m", "property": "relaxed structure and formation energy", "method": {"name": "r²SCAN", "program": "dft", "known_error": "On compounds of Pa to Cm in our tests, with or without rVV10, it missed over 50 measured formation enthalpies by 0.07 to 0.08 eV per atom and 147 volumes by 2.2% on average."}, "notes": ["A learned potential took the relaxation's first steps, and DFT finished it. No distortion of lower symmetry was looked for, except any that an order of spins or orbitals brings, so the crystal may be unstable against one.", "The values with spin–orbit coupling rest on a further run, with no atom moved and the spins started along c. All the others leave it out. With Pa to Cm we haven't tested the coupling's effect on the formation energy against measurement, and it can differ much between functionals and between programs.", "The hull is built from a list of measured and predicted phases of these elements, in the same method. Most of those were relaxed by a learned potential and then loosely by DFT, which in a few left the potential's cell as it was.", "In our tests the cohesive energies of Th to Cm missed by up to 1 eV per atom.", "A label such as Np1 counts that element's sites, in the structure's order.", "The formation energy is relative to α-Np, N₂ molecules and Cl₂ molecules.", "Our list of phases has no other structure of this formula, so none was compared.", "A partly filled 5f shell has several states in r²SCAN, and a calculation can end in one that is up to 0.1 eV per atom above the lowest, with another gap and another ranking of the magnetic orders.", "The moments on neptunium are the spins alone, without the orbital moment, which opposes the spin and is usually as large or larger. The real moments on neptunium, and their order, may be quite different, or they may vanish.", "Neptunium has no stable isotope, so this crystal is radioactive.", "Its gap is called direct or indirect in the zone of the magnetic cell, which is twice as large as the crystal's primitive cell and folds its bands. r²SCAN puts the filled 5f levels of neptunium too high and the empty ones too low, so the real gap may be much wider than r²SCAN's, as it was by 1.5 to 2 eV in our tests of three dioxides.", "With spin–orbit coupling a gap in r²SCAN is usually too narrow, so it needn't be nearer the real one than the gap without.", "r²SCAN can choose the wrong magnetic order, or give one to a crystal that really has none."], "caution": "Some of these results are doubtful; see the notes after them.", "structure": {"cell": {"a": 15.953, "b": 4.021, "c": 10.53, "beta": 118.12}, "sites": [["Np", "4i", 0.0894, 0, 0.4517], ["Np", "4i", 0.3671, 0, 0.2078], ["N", "4i", 0.0727, 0, 0.6551], ["Cl", "4i", 0.1645, 0, 0.017], ["Cl", "4i", 0.2744, 0, 0.3862], ["Cl", "4i", 0.4461, 0, 0.7581]], "relaxed_in": "r²SCAN", "before_relaxation": {"source": "a calculated one from the Alexandria database", "left_out_as_compressed": true, "compared_with": "the relaxed cell, which is over 3% larger"}}, "values": {"formation_energy_eV_per_atom": -2.232, "energy_above_hull_meV_per_atom": 0, "cohesive_energy_eV_per_atom": 5.13, "band_gap_eV": 0.74, "gap_is_direct": false, "least_direct_gap_eV": 0.78, "density_g_per_cm3": 6.63, "volume_Å3_per_atom": 24.82, "magnetic_order": "antiferromagnetic", "kind_of_order_is_decided_in_this_method": true, "net_moment_μB_per_formula_unit": 0.0, "formation_energy_with_spin_orbit_eV_per_atom": -2.168, "band_gap_with_spin_orbit_eV": 0.61, "dimensions_of_bonding": 3, "is_polar": false, "nearest_neighbours_Å": {"Np–N": 2.28, "Np–Cl": 2.83}, "neighbours": {"Np1": "2 N at 2.28 Å (82° apart) and 5 Cl (2 at 2.84, 2 at 2.86 and 1 at 3.33 Å)", "Np2": "2 N at 2.40 Å (114° apart) and 5 Cl (1 at 2.83, 2 at 2.89 and 2 at 2.96 Å)", "N": "4 Np (2 at 2.28 and 2 at 2.40 Å)", "Cl1": "3 Np (1 at 2.89 and 2 at 2.96 Å)", "Cl2": "4 Np (2 at 2.86, 1 at 2.89 and 1 at 3.33 Å)", "Cl3": "3 Np (1 at 2.83 and 2 at 2.84 Å)"}, "shortest_distances_of_other_pairs_Å": {"Np–Np": 3.45}, "lowest_mixture_of_other_formulas": [{"formula": "NpCl3", "space_group": "P6_3/m", "share_of_atoms": 0.667, "formation_energy_eV_per_atom": -2.504, "structure_is_from": "the Materials Project"}, {"formula": "NpN", "space_group": "Fm-3m", "share_of_atoms": 0.333, "formation_energy_eV_per_atom": -1.555, "structure_is_from": "the Materials Project"}], "energy_above_that_mixture_meV_per_atom": -44}, "notes_on_the_results": {"notes": ["Through its 2 N and 5 Cl, Np1 shares edges with 9 Np, and a corner with 1 Np. Through its 2 N and 5 Cl, Np2 shares edges with 8 Np, and a corner with 1 Np.", "The strongest bonds, judged by their lengths, form a three-dimensional network, which would be layers without the Np–Cl bonds of 3.33 Å or more.", "In its magnetic order, a distortion strains the crystal by up to 0.7% and shifts atoms by up to 0.04 Å, which is averaged out in the structure that is given."]}, "run_times": {"relaxation_and_ground_state": ["The learned potential PET-OMat, first guess at the structure, which DFT may not use (12 atoms): 10 s on 4 vCPUs (Intel Xeon).", "r²SCAN single point, 9 runs (12 atoms, spin-polarised): from 1.9 min (48 k-points, light settings) to 4.1 min (60 k-points, light settings) on 4 vCPUs (Intel Xeon), summing to 26 min.", "r²SCAN single point, 25 runs (spin-polarised): from 30 s (24 atoms, 24 k-points, light settings) to 8.8 min (24 atoms, 80 k-points) on 16 vCPUs, summing to 58 min.", "r²SCAN single point (24 atoms, 80 k-points, spin-polarised): 25 min on 32 vCPUs (Intel Xeon).", "r²SCAN relaxation, 2 runs (spin-polarised): 5.5 min (24 atoms, 36 k-points, 8 steps) and 5.8 min (12 atoms, 144 k-points, 13 steps) on 16 vCPUs (Intel Xeon).", "r²SCAN relaxation, 2 runs (24 atoms, spin-polarised): 13 min (36 k-points, 7 steps) and 24 min (80 k-points, 2 steps) on 32 vCPUs (Intel Xeon).", "r²SCAN single point with band energies, 4 runs (24 atoms, spin-polarised): from 2.4 min (3×3×3 k-mesh, bands at 14 k-points) to 18 min (72 k-points, bands at 145 k-points) on 16 vCPUs (Intel Xeon), summing to 51 min.", "r²SCAN+SOC single point with band energies, 2 runs (24 atoms, 3×3×3 k-mesh): 74 min (bands at 14 k-points) and 2.2 h (with a search for the band edges over many further k-points) on 16 vCPUs (Intel Xeon).", "Together these used 122 vCPU-hours."]}}